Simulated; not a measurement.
{"formula": "Ba6Al4(B6O13)(B6O14)(BO3)2", "space_group": "P-1", "property": "relaxed structure and ground state", "method": {"name": "MS2", "program": "VASP 6.6.1", "in_general": "The crystal is relaxed with density functional theory in VASP, a plane-wave PAW code, using MS2, a meta-GGA functional, with spin. DFT starts from a learned potential's guess (PET-MAD or PET-OMat) where that lies near the starting structure, and from the starting structure too where the guess goes far. A few collinear magnetic orders are tried wherever a moment survives, and the relaxation keeps the starting symmetry unless such an order lowers it. All this is at 0 K, for perfectly ordered crystals, without zero-point energy, spin–orbit coupling, a Hubbard U or long-range dispersion forces. VASP gives the energies, forces and stresses, and our own optimiser moves the atoms and the cell, with the stress corrected for the finite cutoff. In our tests, runs on one structure settled in states up to 0.17 eV per atom apart, and volumes were up to 8% too small."}, "values": {"volume_Å3_per_atom": 12.53, "density_g_per_cm3": 3.75, "formation_energy_eV_per_atom": -2.818, "band_gap_eV": 4.94, "least_direct_gap_eV": 4.94, "magnetic_order": "none"}, "structure": {"cell": {"a": 7.018, "b": 13.927, "c": 14.728, "alpha": 86.7, "beta": 88.99, "gamma": 83.64}, "sites": [["Ba", "2i", 0.0454, 0.1445, 0.2435], ["Ba", "2i", 0.0526, 0.6383, 0.2422], ["Ba", "2i", 0.2091, 0.9041, 0.4535], ["Ba", "2i", 0.2154, 0.4077, 0.453], ["Ba", "2i", 0.4254, 0.8856, 0.1754], ["Ba", "2i", 0.4359, 0.3901, 0.1718], ["Al", "2i", 0.0512, 0.5922, 0.9663], ["Al", "2i", 0.0632, 0.1788, 0.9576], ["Al", "2i", 0.2817, 0.6419, 0.6272], ["Al", "2i", 0.2888, 0.1406, 0.628], ["B", "2i", -0.0004, 0.6094, 0.7706], ["B", "2i", 0.0106, 0.1151, 0.7737], ["B", "2i", 0.1571, 0.6706, 0.4452], ["B", "2i", 0.1608, 0.1689, 0.447], ["B", "2i", 0.2305, 0.3668, 0.9332], ["B", "2i", 0.253, 0.8614, 0.9245], ["B", "2i", 0.4157, 0.4459, 0.6486], ["B", "2i", 0.4209, 0.1185, 0.035], ["B", "2i", 0.4257, 0.6255, 0.0352], ["B", "2i", 0.4281, 0.9447, 0.6487], ["B", "2i", 0.4285, 0.7231, 0.3391], ["B", "2i", 0.4289, 0.2261, 0.3392], ["B", "2i", 0.475, 0.3735, 0.8035], ["B", "2i", 0.4992, 0.1264, 0.1992], ["O", "2i", 0.0462, 0.3661, 0.1408], ["O", "2i", 0.0467, 0.846, 0.1427], ["O", "2i", 0.0685, 0.8562, 0.9467], ["O", "2i", 0.0712, 0.5932, 0.4249], ["O", "2i", 0.0795, 0.0913, 0.4228], ["O", "2i", 0.0797, 0.3033, 0.964], ["O", "2i", 0.0934, 0.9485, 0.2623], ["O", "2i", 0.1073, 0.4492, 0.2715], ["O", "2i", 0.1166, 0.4606, 0.9503], ["O", "2i", 0.146, 0.6551, 0.7276], ["O", "2i", 0.1667, 0.1521, 0.7319], ["O", "2i", 0.1639, 0.196, 0.5356], ["O", "2i", 0.1718, 0.7011, 0.532], ["O", "2i", 0.2261, 0.7287, 0.3735], ["O", "2i", 0.2323, 0.2306, 0.3794], ["O", "2i", 0.2884, 0.6256, 0.9721], ["O", "2i", 0.2968, 0.1178, 0.9663], ["O", "2i", 0.2914, 0.3506, 0.8408], ["O", "2i", 0.308, 0.8583, 0.8354], ["O", "2i", 0.3447, 0.5222, 0.5932], ["O", "2i", 0.3535, 0.0209, 0.5945], ["O", "2i", 0.3739, 0.1032, 0.1246], ["O", "2i", 0.3949, 0.5986, 0.1253], ["O", "2i", 0.3896, 0.8706, 0.99], ["O", "2i", 0.3977, 0.3504, 0.9943], ["O", "2i", 0.4066, 0.2099, 0.2412], ["O", "2i", 0.4192, 0.7068, 0.2413], ["O", "2i", 0.4453, 0.8544, 0.6155], ["O", "2i", 0.452, 0.3571, 0.6122], ["O", "2i", 0.4481, 0.4591, 0.7383], ["O", "2i", 0.484, 0.9585, 0.7359], ["O", "2i", 0.4941, 0.8159, 0.3527], ["O", "2i", 0.5004, 0.6822, 0.6511]], "relaxed_in": "MS2", "starting_structure": "a measured one from the Crystallography Open Database", "before_relaxation": {"space_group": "P-1", "cell": {"a": 7.007, "b": 13.88, "c": 14.702, "alpha": 86.48, "beta": 88.99, "gamma": 83.46}, "sites": [["Ba", "2i", 0.0414, 0.1458, 0.2423], ["Ba", "2i", 0.0496, 0.6409, 0.242], ["Ba", "2i", 0.2122, 0.9055, 0.4539], ["Ba", "2i", 0.2159, 0.408, 0.4531], ["Ba", "2i", 0.428, 0.8879, 0.175], ["Ba", "2i", 0.4365, 0.3904, 0.172], ["Al", "2i", 0.0504, 0.5927, 0.965], ["Al", "2i", 0.0606, 0.1786, 0.9574], ["Al", "2i", 0.2824, 0.6418, 0.6267], ["Al", "2i", 0.2862, 0.1408, 0.6279], ["B", "2i", 0.0008, 0.6096, 0.7693], ["B", "2i", 0.009, 0.1146, 0.7731], ["B", "2i", 0.1579, 0.671, 0.4459], ["B", "2i", 0.1603, 0.1692, 0.4467], ["B", "2i", 0.2328, 0.3674, 0.932], ["B", "2i", 0.2532, 0.8631, 0.9257], ["B", "2i", 0.4165, 0.4451, 0.6478], ["B", "2i", 0.4184, 0.1189, 0.0344], ["B", "2i", 0.4239, 0.6253, 0.0346], ["B", "2i", 0.4251, 0.9444, 0.6487], ["B", "2i", 0.4297, 0.7249, 0.3384], ["B", "2i", 0.431, 0.2268, 0.3397], ["B", "2i", 0.4791, 0.3731, 0.8033], ["B", "2i", 0.4978, 0.1275, 0.1992], ["O", "2i", 0.0455, 0.3628, 0.1416], ["O", "2i", 0.0495, 0.8474, 0.1429], ["O", "2i", 0.0704, 0.8541, 0.9475], ["O", "2i", 0.0718, 0.5944, 0.4251], ["O", "2i", 0.0781, 0.0927, 0.4229], ["O", "2i", 0.0804, 0.3062, 0.963], ["O", "2i", 0.0959, 0.9496, 0.2626], ["O", "2i", 0.1057, 0.45, 0.2699], ["O", "2i", 0.1167, 0.4602, 0.9514], ["O", "2i", 0.1481, 0.6542, 0.7271], ["O", "2i", 0.1618, 0.1524, 0.731], ["O", "2i", 0.1637, 0.197, 0.5353], ["O", "2i", 0.1713, 0.7014, 0.5326], ["O", "2i", 0.2299, 0.7291, 0.3744], ["O", "2i", 0.2335, 0.2306, 0.3796], ["O", "2i", 0.2888, 0.6241, 0.9712], ["O", "2i", 0.2939, 0.117, 0.9666], ["O", "2i", 0.2939, 0.3541, 0.84], ["O", "2i", 0.3095, 0.8564, 0.8363], ["O", "2i", 0.3438, 0.5227, 0.5926], ["O", "2i", 0.3489, 0.0215, 0.5949], ["O", "2i", 0.373, 0.1035, 0.1245], ["O", "2i", 0.3898, 0.5997, 0.1251], ["O", "2i", 0.3916, 0.869, 0.9908], ["O", "2i", 0.3989, 0.3515, 0.9935], ["O", "2i", 0.407, 0.2103, 0.2415], ["O", "2i", 0.4196, 0.7079, 0.2417], ["O", "2i", 0.4431, 0.8547, 0.616], ["O", "2i", 0.448, 0.356, 0.6131], ["O", "2i", 0.4587, 0.4586, 0.7366], ["O", "2i", 0.4843, 0.9577, 0.7363], ["O", "2i", 0.4966, 0.8169, 0.3523], ["O", "2i", 0.4998, 0.6813, 0.6508]]}}, "measured": ["The calculation began from the structure of COD 1560698 (Chen et al., Journal of Solid State Chemistry, 2016, doi:10.1016/j.jssc.2016.10.014)."], "notes_on_the_results": {"notes": ["Relaxed Ba₆Al₄(B₆O₁₃)(B₆O₁₄)(BO₃)₂: space group P-1, 114 atoms in the primitive cell, 12.53 Å³ per atom, 3.75 g/cm³", "Neighbours: Ba1 and Ba2 have 9 O at 2.63 to 3.36 Å [1 more O at 3.46 to 3.50 Å]. Ba3 and Ba4 have 10 O at 2.67 to 3.40 Å [more O from 3.91 Å]. Ba5 has 9 O at 2.63 to 3.17 Å [1 more O at 3.67 Å]. Ba6 has 9 O (8 at 2.68 to 2.93 and 1 at 3.29 Å) [1 more O at 3.72 Å]. Al1 has 5 O at 1.77 to 1.96 Å. Al2, Al3 and Al4 have 4 O at 1.73 to 1.77 Å [AlO₄ tetrahedron, angles 103 to 117°]. B1, B2, B3, B4, B6, B7, B8, B9 and B10 have 3 O at 1.34 to 1.41 Å. B5, B11, B12, B13 and B14 have 4 O at 1.43 to 1.50 Å. O1, O20 and O21 have 1 B at 1.35 to 1.39 Å, 1 Al at 1.77 Å (B–O–Al 125 to 133°) and 2 Ba (1 at 2.84 to 2.97 and 1 at 3.36 to 3.40 Å). O2, O10, O12 and O13 have 1 B at 1.38 to 1.41 Å, 1 Al at 1.73 to 1.75 Å (B–O–Al 130 to 137°) and 2 Ba at 2.83 to 3.29 Å. O3, O16 and O17 have 1 B at 1.34 to 1.35 Å, 1 Al at 1.75 to 1.78 Å (B–O–Al 128 to 138°) and 1 Ba at 2.83 to 2.93 Å. O4, O5, O7 and O8 have 1 B at 1.34 to 1.35 Å and 3 Ba at 2.63 to 2.96 Å. O6 has 1 B at 1.50 Å, 2 Al at 1.76 and 1.96 Å and 1 Ba at 3.22 Å. O9 has 1 B at 1.49 Å and 2 Al at 1.86 and 1.87 Å. O11 has 1 B at 1.38 Å, 1 Al at 1.75 Å (B–O–Al 136°) and 2 Ba at 3.17 and 3.19 Å. O14, O15, O22, O23, O26 and O27 have 2 B at 1.36 to 1.50 Å (120 to 129° apart) and 2 Ba at 2.63 to 3.06 Å. O18, O19, O24, O25, O28, O29, O30 and O31 have 2 B at 1.36 to 1.48 Å (117 to 125° apart) and 1 Ba at 2.71 to 2.94 Å. O32 and O33 have 1 B at 1.44 Å, 1 Al at 1.74 Å (B–O–Al 137°) and 2 Ba at 2.70 to 2.77 Å. The shortest Al–Al distance is 2.86 Å, Ba–B 3.14 Å and Ba–Al 3.53 Å.", "Formation energy: −2.818 eV per atom, from bcc Ba (space group Im-3m), fcc Al (space group Fm-3m), α-rhombohedral B (space group R-3m) and O₂ molecules.", "Magnetism: no moments survive from a start with parallel spins.", "Band gap (MS2): 4.94 eV, direct, at Γ."]}, "run_times": {"this_calculation": ["The learned potential PET-MAD, first guess at the structure, which DFT may not use (114 atoms): 1.8 min on 4 vCPUs (AMD EPYC).", "VASP, MS2 single point (114 atoms, 4 k-points, spin-polarised, light settings): 37 min on 16 vCPUs (Intel Xeon).", "VASP, MS2 single point (114 atoms, 16 k-points): 46 min on 32 vCPUs (AMD EPYC).", "The learned potential PET-OMat, finite-difference Hessian to precondition DFT's relaxation (114 atoms): 84 s on 4 vCPUs (AMD EPYC).", "VASP, MS2 relaxation (114 atoms, 4 k-points, 4 steps): 60 min on 32 vCPUs (Intel Xeon).", "VASP, MS2 single point with band energies (114 atoms, 8 k-points, bands at 49 k-points): 1.9 h on 32 vCPUs (Intel Xeon).", "Together these used 126 vCPU-hours."]}}